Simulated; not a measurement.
{"formula": "RbCr2RhO8", "space_group": "C2/m", "property": "refractive index and optical absorption", "method": {"name": "r²SCAN by independent particles, moved to HSE06's gap, without excitons, local fields, phonons or spin–orbit coupling", "program": "dft", "known_error": "In our tests on 54 crystals with direct gaps over 1.2 eV, it missed the refractive index measured below the gap by 3% on average, while Abbe numbers were about a quarter too high, and absorption near the edge was often only half the measured."}, "notes": ["The onsets share the error of HSE06's gap. In our tests on eight compounds of Cr, Fe, Co or Ni without moments, HSE06's gap was always wider than the measured one, by 0.5 to 2.3 eV, about as much as it lay above plain r²SCAN's.", "Coordinates of k are in the reciprocal axes of the conventional cell."], "caution": "The crystal's structure or ground state is in some doubt; see the notes after the results.", "structure": {"cell": {"a": 8.485, "b": 5.496, "c": 8.045, "beta": 96.75}, "sites": [["Rb", "2a", 0, 0, 0], ["Cr", "4i", 0.3805, 0, 0.693], ["Rh", "2c", 0, 0, 0.5], ["O", "4i", 0.2316, 0, 0.5429], ["O", "4i", 0.3235, 0, 0.8754], ["O", "8j", 0.0077, 0.2503, 0.3226]], "relaxed_in": "r²SCAN", "starting_structure": "a calculated one from the Open Quantum Materials Database"}, "values": {"refractive_index_at_long_wavelengths": 2.33, "electronic_permittivity": 5.41, "refractive_index_at_589_nm": 2.67, "refractive_index_at_589_nm_by_polarisation": {"at 5° from c": 2.35, "along b": 2.68, "nearly perpendicular to the bc plane": 2.93}, "birefringence_at_long_wavelengths": 0.217, "birefringence_at_589_nm": 0.58, "abbe_number": null, "onset_of_direct_absorption_at_1_per_μm_eV": 2.35, "onset_above_band_gap_eV": 0.23, "onset_of_direct_absorption_at_10_per_μm_eV": 2.4, "direct_absorption_at_589_nm_per_μm": 0, "efficiency_of_an_ideal_solar_cell_0.5_μm_thick_by_direct_absorption_percent": 13.6}, "ground_state": {"method": "r²SCAN", "program": "dft", "energy_above_hull_meV_per_atom": 0, "magnetic_order": "none"}, "notes_on_the_results": {"notes": ["Every transition is moved up by 1.13 eV, which makes the least direct gap 2.35 eV, as in HSE06. The band gap in HSE06 is 2.13 eV, and without phonons nothing is absorbed between the two.", "The transition across r²SCAN's least direct gap, at a point near k = (0.5, 0, 0.16), is weak: its Kane energy 2|p|²/m is 0.43 eV, as a mean over polarisations. The first transition at that point whose mean Kane energy is 1 eV or more lies 2.87 eV higher. But absorption is strong just above that gap, so the transition across the least direct gap doesn't describe the edge.", "Some polarisation reaches 1 per μm at 2.35 eV, and at 2.56 eV all of them do, a spread of 0.21 eV. The first polarisation lies perpendicular to the bc plane and the last at 4° from c, 89° apart.", "Up to 9 eV, the mean ε₂, smoothed by 0.1 eV, has peaks of 6.7 at 3.1 eV, 7.5 at 5.2 eV, 4.3 at 6.4 eV and 4.6 at 8.1 eV.", "The mean index rises by 0.2144 from 656 to 486 nm, for an Abbe number of 7.8, which doesn't count, since the crystal absorbs at or near those wavelengths.", "Sunlight (AM1.5G) offers 12.0 mA/cm² above the band gap of 2.13 eV, of which a film 500 nm thick on a mirror, with no reflection at its front, absorbs 8.2 by direct transitions. With only the radiative loss of a perfect absorber with that gap, a film's efficiency would be 13.6%.", "The remaining notes are on the crystal's structure and ground state.", "The crystal's relaxation began in space group P-1 with 12 atoms in the primitive cell, and ended within 0.03 Å of the higher symmetry of space group C2/m.", "In our tests on compounds of Rh, Ir, Pd, Pt or Au with oxygen or a halogen, so narrow a gap in r²SCAN was typically 45 to 65% narrower than HSE06's, which may itself be too wide."]}, "run_times": {"this_property": ["HSE06 single point with band energies (12 atoms, 90 k-points, bands at 11 k-points): 28 s on 16 vCPUs (AMD EPYC).", "r²SCAN single point with independent-particle optics (12 atoms, 196 k-points, 106 bands, k·p interpolation between the k-points): 31 s on 16 vCPUs (AMD EPYC).", "r²SCAN single point with independent-particle optics (12 atoms, 196 k-points, 1 k-point for the optics, 32 empty bands): 19 s on 16 vCPUs (AMD EPYC).", "Together these used 21 vCPU-minutes."]}}